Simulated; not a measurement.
{"formula": "ZnAu2F8", "space_group": "C2/m", "property": "band gap under pressure", "method": {"name": "r²SCAN+rVV10, from cells of slightly less and more volume with the shape and atoms relaxed, at 0 K", "program": "dft", "known_error": "In our tests of r²SCAN on nine mostly stiff crystals without moments, the gap's dE/d ln V was on average 1.0 eV from the measured one and its dE/dP 7 meV per GPa, though a soft crystal's error per GPa can be many times that."}, "notes": ["Its molecules, chains or layers are only weakly bound to one another, so the modulus, and any slope per GPa, is rough.", "The slopes leave out spin–orbit coupling, which can change them.", "The remaining notes are on the crystal's structure and ground state.", "In our tests on compounds of Rh, Ir, Pd, Pt or Au with oxygen or a halogen, the gap in r²SCAN+rVV10 was typically 30 to 50% narrower than HSE06's, which may itself be too wide."], "caution": "Some of these results are doubtful; see the notes after them.", "structure": {"cell": {"a": 8.926, "b": 6.418, "c": 5.261, "beta": 101.42}, "sites": [["Zn", "2a", 0, 0, 0], ["Au", "4i", 0.3456, 0, 0.7424], ["F", "4i", 0.1254, 0, 0.7337], ["F", "4i", 0.4394, 0, 0.2512], ["F", "8j", 0.1495, 0.1972, 0.2386]], "relaxed_in": "r²SCAN+rVV10", "starting_structure": "a calculated one from the Alexandria database"}, "values": {"gap_slope_with_pressure_meV_per_GPa": -55.8, "gap_slope_with_log_volume_eV": 2.25, "least_direct_gap_slope_with_log_volume_eV": 2.29, "hydrostatic_bulk_modulus_GPa": 40.3}, "ground_state": {"method": "r²SCAN+rVV10", "program": "dft", "energy_above_hull_meV_per_atom": 19, "band_gap_eV": 1.95, "band_gap_with_spin_orbit_eV": 1.91, "magnetic_order": "none"}, "notes_on_the_results": {"notes": ["With 2% less and more volume (steps of 0.02 in ln V), and the shape and atoms relaxed, the pressure changes by +0.89 and −0.72 GPa, which is a bulk modulus of 40.3 GPa. Each 1% of volume changes a by 0.18%, b by 0.18% and c by 0.62%, and the angles too.", "The r²SCAN+rVV10 gap changes by −46 meV when squeezed and by +44 meV when stretched, so dE/d ln V is 2.25 eV and dE/dP is −55.8 meV per GPa.", "The least direct gap changes by −46 meV when squeezed and by +46 meV when stretched, so its dE/d ln V is 2.29 eV and its dE/dP is −56.8 meV per GPa.", "Its elastic constants didn't settle whether the structure is mechanically stable, and these results are for it with its symmetry kept.", "The remaining notes are on the crystal's structure and ground state.", "The crystal lies 19 meV per atom above another structure of this formula, a measured one (COD 1510406) in space group P2_1/c."]}, "run_times": {"this_property": ["r²SCAN+rVV10 relaxation in a fixed cell, 7 runs (11 atoms, 288 k-points): from 8 s (1 step) to 21 s (6 steps) on 16 vCPUs (AMD EPYC), summing to 99 s.", "r²SCAN+rVV10 single point with band energies, 3 runs (11 atoms, bands at 82 k-points): from 6 s to 7 s (both of those: 75 k-points) on 16 vCPUs (AMD EPYC), summing to 19 s.", "Together these used 31 vCPU-minutes."]}}